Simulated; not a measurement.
{"formula": "Mg2Ge", "space_group": "Fm-3m", "property": "relaxed structure and ground state", "method": {"name": "PBE", "program": "dft", "in_general": "The crystal is relaxed with density functional theory in a plane-wave PAW code, using PBE, a GGA functional, with spin. DFT starts from a learned potential's guess (PET-MAD or PET-OMat) where that lies near the starting structure, and from the starting structure too where the guess goes far. A few collinear magnetic orders are tried wherever a moment survives, and the relaxation keeps the starting symmetry unless such an order lowers it. All this is at 0 K, for perfectly ordered crystals, without zero-point energy, spin–orbit coupling, a Hubbard U or long-range dispersion forces."}, "values": {"volume_Å3_per_atom": 22.05, "density_g_per_cm3": 3.04, "formation_energy_eV_per_atom": -0.274, "band_gap_eV": 0.16, "least_direct_gap_eV": 0.95, "magnetic_order": "none"}, "structure": {"cell": {"a": 6.42}, "sites": [["Mg", "8c", 0.25, 0.25, 0.25], ["Ge", "4a", 0, 0, 0]], "relaxed_in": "PBE", "starting_structure": "a measured one from the Crystallography Open Database", "before_relaxation": {"space_group": "Fm-3m", "cell": {"a": 6.378}, "sites": [["Mg", "8c", 0.25, 0.25, 0.25], ["Ge", "4a", 0, 0, 0]]}}, "measured": ["Measured at an unlisted temperature: a = 6.378 Å (Wyckoff, Crystal Structures, volume 1, 1963; COD 9009014). That cell is probably in the old kX units, and so may be 0.2% too short. The relaxed volume is 2.0% larger."], "notes_on_the_results": {"notes": ["Relaxed Mg₂Ge: space group Fm-3m, 3 atoms in the primitive cell, 22.05 Å³ per atom, 3.04 g/cm³", "Neighbours: Mg has 4 Ge at 2.78 Å and 6 Mg at 3.21 Å. Ge has 8 Mg at 2.78 Å [cube].", "Formation energy: −0.274 eV per atom, from hcp Mg (space group P6_3/mmc) and Ge (space group Fd-3m).", "Magnetism: no moments survive from a start with parallel spins.", "Band gap (PBE): 0.16 eV, indirect, from Γ to X. The least direct gap is 0.95 eV, at Γ."]}, "run_times": {"this_calculation": ["The learned potential PET-MAD, first guess at the structure, which DFT may not use (3 atoms): 15 s on 4 vCPUs (AMD EPYC).", "PBE single point, 4 runs (3 atoms): from 1 s (5×5×5 k-mesh, spin-polarised) to 3 s (6×6×6 k-mesh, spin-polarised, light settings) on 4 vCPUs (Intel Xeon), summing to 8 s.", "PBE relaxation (3 atoms, 7×7×7 k-mesh, 4 steps): 2 s on 4 vCPUs (Intel Xeon).", "PBE single point with band energies, 5 runs (3 atoms, 7×7×7 k-mesh): from 1 s (bands at 11 k-points) to 4 s (bands at 72 k-points) on 4 vCPUs (Intel Xeon), summing to 10 s.", "Together these used 2.3 vCPU-minutes."]}}